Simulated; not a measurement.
{"formula": "CaBiCoO5", "space_group": "P2_1/c", "property": "magnetic ground state among collinear orders", "method": {"name": "r²SCAN+U (U = 2.3 eV on Co)", "program": "dft", "known_error": "On oxides and halides with a U in our tests, it told rightly whether a magnet has a net moment or is an antiferromagnet in 158 of 184, missed measured ordered moments by 0.3 μB on average, and gave an order to 10 of 11 that really have none. Its competing phases and elements may have used any of our builds. Put on one zero, their energies agreed within 0.13 meV per atom in nine of ten, but about one magnetic run in fifty ended in another state."}, "notes": ["The moments are spins alone, and a site's is that within a sphere whose radius is about 0.4 of its atom's shortest bond.", "A label such as O1 counts that element's sites, in the structure's order.", "The values with spin–orbit coupling rest on a further run, with no atom moved and the spins started along c. All the others leave it out.", "In our tests on oxides, the gap in r²SCAN with a U missed measured ones by 0.5 eV on average, and was about as often too wide as too narrow."], "caution": "Some of these results are doubtful; see the notes after them.", "structure": {"cell": {"a": 5.816, "b": 10.404, "c": 8.397, "beta": 106.98}, "sites": [["Ca", "4e", 0.0304, 0.0987, 0.1808], ["Bi", "4e", 0.4901, 0.1017, 0.8465], ["Co", "4e", 0.3847, 0.6176, 0.0561], ["O", "4e", 0.2197, 0.7219, 0.5252], ["O", "4e", 0.2412, 0.5249, 0.1897], ["O", "4e", 0.2826, 0.044, 0.0129], ["O", "4e", 0.3434, 0.556, 0.845], ["O", "4e", 0.3393, 0.2173, 0.3257]], "relaxed_in": "r²SCAN+U (U = 2.3 eV on Co)", "starting_structure": "a calculated one from the Materials Project"}, "values": {"magnetic_order": "antiferromagnetic", "kind_of_order_is_decided_in_this_method": false, "net_moment_μB_per_formula_unit": 0.0, "site_moments_μB": {"Co": [2.86, -2.86], "O1": [0.17, -0.17], "O2": [0.2, -0.2], "O4": [0.24, -0.24], "O5": [0.15, -0.15]}, "with_spin_orbit": {"sizes_of_spin_moments_μB": {"Co": 2.85, "O": {"from": 0.02, "to": 0.24}}}, "without_it_on_the_same_k_points": {"sizes_of_spin_moments_μB": {"Co": 2.86, "O": {"from": 0.02, "to": 0.24}}}, "list_of_orders": [{"order": "the ground state's order (spins opposed in none of the Co–Co pairs at 3.07 Å, none at 4.94 Å and all at 5.02 Å)", "energy_meV_per_magnetic_atom": -2.5}, {"order": "spins opposed in none of the Co–Co pairs at 3.07 Å, none at 4.94 Å and half at 5.02 Å", "energy_meV_per_magnetic_atom": -2.1}, {"order": "spins opposed in none of the Co–Co pairs at 3.07 Å, all at 4.94 Å and all at 5.02 Å", "energy_meV_per_magnetic_atom": -2.0}, {"order": "spins opposed in none of the Co–Co pairs at 3.07 Å, all at 4.94 Å and half at 5.02 Å", "energy_meV_per_magnetic_atom": -1.8}, {"order": "parallel spins", "energy_meV_per_magnetic_atom": 0}, {"order": "spins opposed in all of the Co–Co pairs at 3.07 Å, all at 4.94 Å and none at 5.02 Å", "energy_meV_per_magnetic_atom": 8.3}]}, "ground_state": {"method": "r²SCAN+U", "program": "dft", "energy_above_hull_meV_per_atom": 113}, "notes_on_the_results": {"notes": ["By their coarse meshes of k-points, the list's energies can be several meV off.", "Spins are parallel out to 4.94 Å, and opposed in all of the Co–Co pairs at 5.02 Å and in none at 5.82 Å. The spins form alternating (101) layers, 2.0 Å apart.", "This is the lowest state found from 14 collinear starts. The list's distances and energies, per Co, are from rougher runs with fewer k-points, on the structure relaxed from parallel spins. With the full k-points, and relaxed only where that promised a gain, this state lies 2.5 meV per Co below parallel spins. Relaxing this order promised next to no gain, so its structure is the one to which the parallel start relaxed. The list leaves out further states, from +0.1 up.", "The electrons with a U may settle in several states, and this is the lowest that a search found in this cell."]}}